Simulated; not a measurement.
{"formula": "Ba2La2Mn4O11", "space_group": "Cmmm", "property": "effective masses", "method": {"name": "r²SCAN+U without spin–orbit coupling or phonons, as the bare bands' conductivity masses, averaged over each edge's carriers at 300 K", "program": "The DFT code and BoltzTraP2 26.3.1", "known_error": "We have no test on magnets, whose masses depend strongly on the functional and the U."}, "notes": ["A carrier's mass is the harmonic mean over directions.", "The distance to the next band is the least at one k-point, among the states within 0.1 eV of the edge.", "The moments are held in their order, which a real crystal may have lost at 300 K. Another order, even of nearly the same energy, can halve or double a heavy mass.", "Values are capped at 50 mₑ. A heavier mass is only rough, and the interpolation's noise can make it far too light.", "These masses can depend strongly on the U, and with the same U two codes differed by a quarter in one of our tests. Real carriers in such a crystal may hop as small polarons, which are left out.", "The remaining notes are on the crystal's structure and ground state.", "In our tests on oxides, the gap in r²SCAN with a U missed measured ones by 0.5 eV on average, and was about as often too wide as too narrow.", "r²SCAN+U can choose the wrong magnetic order, or give one to a crystal that really has none."], "caution": "Some of these results are doubtful; see the notes after them.", "structure": {"cell": {"a": 8.209, "b": 15.495, "c": 3.869}, "sites": [["Ba", "4e", 0.25, 0.25, 0], ["La", "4g", 0.2673, 0, 0], ["Mn", "4j", 0, 0.1195, 0.5], ["Mn", "4j", 0, 0.3748, 0.5], ["O", "2c", 0.5, 0, 0.5], ["O", "4i", 0, 0.0945, 0], ["O", "4i", 0, 0.3823, 0], ["O", "4j", 0, 0.2528, 0.5], ["O", "8q", 0.2307, 0.1072, 0.5]], "relaxed_in": "r²SCAN+U (U = 1.7 eV on Mn)", "starting_structure": "a calculated one from the Materials Project"}, "values": {"electron_mass_mₑ": 0.64, "electron_masses_by_direction_mₑ": {"along c": 0.24, "along a": 2.3, "along b": 42}, "electron_density_of_states_mass_mₑ": 1.4, "effective_density_of_conduction_states_at_300_K_per_cm3": 4.1e+19, "distance_to_the_next_conduction_band_of_its_spin_eV": 0.23, "hole_mass_mₑ": 0.78, "hole_masses_by_direction_mₑ": {"along a": 0.27, "along c": 4.9, "along b": "over 50"}, "hole_density_of_states_mass_mₑ": 5.0, "effective_density_of_valence_states_at_300_K_per_cm3": 2.8e+20, "distance_to_the_next_valence_band_of_its_spin_eV": 0.0}, "ground_state": {"method": "r²SCAN+U", "program": "dft", "energy_above_hull_meV_per_atom": 0, "magnetic_order": "antiferromagnetic"}, "notes_on_the_results": {"notes": ["Holes: 0.27 mₑ along a, 4.92 along c and 210 along b, with a harmonic mean of 0.78. Their density-of-states mass, with all bands and valleys, is 5.00 mₑ. Two bands of one spin meet at the edge.", "The gap of these bands, 0.27 eV, is well under HSE06's, 1.56, but HSE06 can overstate the gaps of such compounds, so either may be the nearer.", "The real crystal may be a metal, without these band edges.", "The magnetic cell is twice as large as the crystal's primitive cell. That folds the bands, so the next band can be the same one, brought from another wavevector."]}, "run_times": {"this_property": ["r²SCAN+U single point with band energies, 7 runs (38 atoms, 200 k-points, spin-polarised): from 38 s (bands at 1 k-point) to 4.7 min (bands at 320 k-points) on 16 vCPUs (AMD EPYC), summing to 19 min.", "BoltzTraP2, band interpolation and Boltzmann transport (38 atoms, 8 bands, 633 irreducible k-points): 9 s on 4 vCPUs (AMD EPYC).", "Together these used 5.0 vCPU-hours."]}}